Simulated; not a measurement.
{"formula": "RbLiCeBr6", "space_group": "P-31c", "property": "effective masses", "method": {"name": "r²SCAN+rVV10 without spin–orbit coupling or phonons, as the bare bands' conductivity masses, averaged over each edge's carriers at 300 K", "program": "The DFT code and BoltzTraP2 26.3.1"}, "notes": ["A carrier's mass is the harmonic mean over directions.", "The distance to the next band is the least at one k-point, among the states within 0.1 eV of the edge.", "A density-of-states mass gives the effective density of states at 300 K, and can lie under the conductivity mass where a band isn't parabolic.", "Spin–orbit coupling splits a degenerate valence top, and can make the holes' density-of-states mass lighter.", "Values are capped at 50 mₑ. A heavier mass is only rough, and the interpolation's noise can make it far too light.", "The remaining notes are on the crystal's structure and ground state.", "r²SCAN leaves the 4f electron of trivalent Ce at the Fermi level, which can make an insulator a metal. A partly filled 4f shell has several states in r²SCAN, and a calculation can end in one that is up to 0.1 eV per atom above the lowest.", "The gap of a halide in r²SCAN+rVV10 is typically 25 to 35% too narrow, by our tests."], "caution": "Some of these results are doubtful; see the notes after them.", "structure": {"cell": {"a": 7.118, "c": 14.715}, "sites": [["Rb", "2b", 0, 0, 0], ["Li", "2c", "1/3", "2/3", 0.25], ["Ce", "2d", "2/3", "1/3", 0.25], ["Br", "12i", 0.0051, 0.3741, 0.141]], "relaxed_in": "r²SCAN+rVV10", "starting_structure": "a calculated one from the Alexandria database"}, "values": {"electron_mass_mₑ": "over 50", "electron_masses_by_direction_mₑ": {"in the ab plane": "over 50", "along c": "over 50"}, "electron_density_of_states_mass_mₑ": 37, "effective_density_of_conduction_states_at_300_K_per_cm3": 5.5e+21, "conduction_bottom_at": "Γ", "distance_to_the_next_conduction_band_eV": 0.0, "hole_mass_mₑ": 17, "hole_density_of_states_mass_mₑ": 22, "effective_density_of_valence_states_at_300_K_per_cm3": 2.6e+21, "valence_top_at": "Γ", "distance_to_the_next_valence_band_eV": 0.0}, "ground_state": {"method": "r²SCAN+rVV10", "program": "dft", "energy_above_hull_meV_per_atom": 32, "magnetic_order": "none"}, "notes_on_the_results": {"notes": ["Electrons, whose edge lies at Γ: 7400 mₑ in the ab plane and 41000 along c, with a harmonic mean of 10000. Their density-of-states mass, with all bands and valleys, is 36.5 mₑ. Two bands meet at the edge, to within 5 meV.", "Two bands meet at the valence top, to within 5 meV.", "The conduction band may be cerium's 4f, which r²SCAN misplaces.", "A check of the slopes at some points suggests that the interpolation makes the holes about 12% too heavy.", "The remaining notes are on the crystal's structure and ground state.", "Its Ce comes out tetravalent, with no moment, which is doubtful in a compound without N, O, F or Cl: in our tests Ce was trivalent in all 30 such compounds that had a gap and a measured structure, though most of their formulas ask for that. So the real crystal, if it exists, may have moments on Ce, and then a narrower gap or none, whatever the method's usual error."], "on_the_method": {"known_error": "We have no test on bands as narrow as its electrons' and holes', whose masses depend strongly on the functional, and whose real carriers often hop as small polarons."}}, "run_times": {"this_property": ["r²SCAN+rVV10 single point with band energies, 4 runs (18 atoms, 32 k-points): from 27 s (bands at 17 k-points) to 31 s (bands at 320 k-points) on 16 vCPUs, summing to 2.0 min.", "r²SCAN+rVV10 single point with band energies (18 atoms, 32 k-points, bands at 1 k-point): 25 s on 4 vCPUs (Intel Xeon).", "BoltzTraP2, band interpolation and Boltzmann transport (18 atoms, 29 bands, 75 irreducible k-points): 6 s on 4 vCPUs (AMD EPYC).", "Together these used 34 vCPU-minutes."]}}